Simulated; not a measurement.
{"formula": "CeIr5", "space_group": "P6/mmm", "property": "orbital make-up of the electronic states", "method": {"name": "r²SCAN, with Löwdin's projections of the states", "program": "our DFT code", "known_error": "In our tests on 61 crystals, our DFT code and VASP agreed within 0.05 eV on a centre and 1 point on a share nine times in ten, but another choice of orbitals often changes a share by 10 to 60% of itself, and typically moves a centre by 0.1 eV, or by 0.3 for an early metal's d and 0.7 for a metal's p."}, "notes": ["Our DFT code projects the states on free atoms' orbitals, made orthogonal by Löwdin's method, and our own script averages over energy, so counts and shares are approximate.", "A shell's centre is the mean energy of the middle 80% of its filled states, over all its element's atoms, and its marks are the means around their 10% and 90% points. Its count includes its share of the bonds, so a formally empty shell has one too.", "Energies are from the Fermi level, and states are counted down to −12 eV, or −17 for Ce 5d. A shell may have gaps between its marks, so its centre is a mean and needn't be a level. Weight in a distant band can pull a mark far out, and the centre too.", "Densities of states are of both spins, and are converged to about 5%, except beside narrow peaks and in dips. Those at the Fermi level are averaged over about 0.1 eV, so beside a steep edge they take in its tail.", "The rest of the states lies in shells that aren't named, such as most elements' outer s, or in no orbital, as between the atoms. Most metals' empty p shells aren't projected on, so their neighbours' counts and shares take in part of that weight.", "The d shell of Ce is wide enough to take in part of the neighbours' states, so its weight in the filled states and at the Fermi level can be too high.", "These states are calculated without spin–orbit coupling, which would split Ce 4f and Ir 5d.", "The remaining notes are on the crystal's structure and ground state.", "r²SCAN leaves the 4f electron of trivalent Ce at the Fermi level, which can make an insulator a metal. A partly filled 4f shell has several states in r²SCAN, and a calculation can end in one that is up to 0.1 eV per atom above the lowest."], "caution": "The crystal's structure or ground state is in some doubt; see the notes after the results.", "structure": {"cell": {"a": 5.264, "c": 4.335}, "sites": [["Ce", "1a", 0, 0, 0], ["Ir", "2c", "1/3", "2/3", 0], ["Ir", "3g", 0.5, 0, 0.5]], "relaxed_in": "r²SCAN", "starting_structure": "a measured one from the Crystallography Open Database"}, "values": {"filled_shells": {"Ce 5d": {"electrons_per_atom": 2.4, "centre_eV": -2.98, "lower_mark_eV": -6.0, "upper_mark_eV": -0.6}, "Ce 4f": {"electrons_per_atom": 1.1, "centre_eV": -0.72, "lower_mark_eV": -3.0, "upper_mark_eV": -0.1}, "Ir 5d": {"electrons_per_atom": 7.8, "centre_eV": -3.12, "lower_mark_eV": -5.8, "upper_mark_eV": -0.5}}, "states_at_the_fermi_level_per_eV_per_atom": 1.1, "mean_states_per_eV_per_atom_in_ranges_from_the_fermi_level": {"−1.5 to 0 eV": 1.4, "−0.3 to 0 eV": 1.48, "0 to 0.3 eV": 0.87, "0 to 1.5 eV": 2.02}, "shares_at_the_fermi_level_percent": {"Ir 5d": 69, "Ce 4f": 18, "Ce 5d": 5, "the rest": 8}, "states_at_the_fermi_level_per_eV_per_atom_of_its_element": {"Ce 5d": 0.36, "Ce 4f": 1.16, "Ir 5d": 0.9}}, "ground_state": {"method": "r²SCAN", "program": "our DFT code", "energy_above_hull_meV_per_atom": 59, "magnetic_order": "ferromagnetic", "kind_of_order_is_decided_in_this_method": false}, "notes_on_the_results": {"notes": ["Within 1.5 eV of the Fermi level the density of states, per eV and atom and averaged over about 0.1 eV, is highest (4.32) at +0.90 eV. It stays above half of that from +0.73 to +1.28 eV. Within 1.5 eV of the Fermi level it is lowest (0.75) at −1.35 eV.", "The remaining notes are on the crystal's structure and ground state.", "The magnetic order is undecided, since the lowest states are too close to rank with confidence. DFT often gives a metal weak moments that the real one lacks, so this one's may not be real."]}, "run_times": {"this_property": ["Our DFT code, r²SCAN single point with density of states, 2 runs (6 atoms, 15×15×15 k-mesh for the density of states, spin-polarised): 31 s (8×8×8 k-mesh) and 62 s (12×12×12 k-mesh) on 16 vCPUs (AMD EPYC)."]}}